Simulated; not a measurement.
{"formula": "C11H16O2", "space_group": "P2_1", "property": "orbital make-up of the electronic states", "method": {"name": "r²SCAN+rVV10, with Löwdin's projections of the states", "program": "our DFT code", "known_error": "In our tests on 61 crystals, our DFT code and VASP agreed within 0.05 eV on a centre and 1 point on a share nine times in ten, but another choice of orbitals often changes a share by 10 to 60% of itself, and typically moves a centre by 0.1 eV, or by 0.3 for an early metal's d and 0.7 for a metal's p."}, "notes": ["Our DFT code projects the states on free atoms' orbitals, made orthogonal by Löwdin's method, and our own script averages over energy, so counts and shares are approximate.", "A shell's centre is the mean energy of the middle 80% of its filled states, over all its element's atoms, and its marks are the means around their 10% and 90% points. Its count includes its share of the bonds, so a formally empty shell has one too.", "What a shell has below the lowest energy that is counted, as in the 2s bands of N, O and F, is left out, so its count can be short.", "Energies are from the valence-band top, and states are counted down to −12 eV. A shell may have gaps between its marks, so its centre is a mean and needn't be a level. Weight in a distant band can pull a mark far out, and the centre too.", "The shares of the highest filled and the lowest empty state are means over any states that are degenerate with them. Those within 0.3 eV can differ, since a flatter band nearby can outweigh that state.", "The rest of the states lies in shells that aren't named, such as most elements' outer s, or in no orbital, as between the atoms.", "The remaining notes are on the crystal's structure and ground state.", "In a crystal of molecules, the gap in r²SCAN+rVV10 was typically 35 to 45% narrower than by G₀W₀ in our tests."], "values": {"filled_shells": {"C 2p": {"electrons_per_atom": 2.9, "centre_eV": -4.02, "lower_mark_eV": -8.5, "upper_mark_eV": -0.7}, "H 1s": {"electrons_per_atom": 0.7, "centre_eV": -4.76, "lower_mark_eV": -9.5, "upper_mark_eV": -1.8}, "O 2p": {"electrons_per_atom": 4.8, "centre_eV": -3.38, "lower_mark_eV": -7.8, "upper_mark_eV": -0.3}}, "shares_within_0.3_eV_of_the_valence_band_top_percent": {"C 2p": 63, "O 2p": 31, "H 1s": 5, "the rest": 1}, "shares_within_0.3_eV_of_the_conduction_band_bottom_percent": {"C 2p": 88, "H 1s": 2, "O 2p": 1, "the rest": 8}, "shares_of_the_highest_filled_state_percent": {"C 2p": 81, "O 2p": 16, "H 1s": 2, "the rest": 1}, "shares_of_the_lowest_empty_state_percent": {"C 2p": 87, "H 1s": 3, "O 2p": 1, "the rest": 9}}, "structure": {"cell": {"a": 6.082, "b": 6.874, "c": 11.424, "beta": 101.07}, "sites": [["C", "2a", 0.0001, 0, 0.3219], ["C", "2a", 0.0627, 0.7921, 0.293], ["C", "2a", 0.0909, 0.6154, 0.7907], ["C", "2a", 0.1144, 0.122, 0.8976], ["C", "2a", 0.1284, 0.1835, 0.7829], ["C", "2a", 0.1983, 0.1033, 0.4022], ["C", "2a", 0.2918, 0.0227, 0.9677], ["C", "2a", 0.3227, 0.1432, 0.7391], ["C", "2a", 0.404, 0.1257, 0.3473], ["C", "2a", 0.4849, 0.9842, 0.9238], ["C", "2a", 0.4993, 0.0445, 0.8092], ["H", "2a", 0.0365, 0.6523, 0.0678], ["H", "2a", 0.0227, 0.1118, 0.1459], ["H", "2a", 0.0191, 0.2709, 0.4846], ["H", "2a", 0.1331, 0.4894, 0.6259], ["H", "2a", 0.1405, 0.5533, 0.3945], ["H", "2a", 0.1152, 0.7669, 0.7683], ["H", "2a", 0.2522, 0.5582, 0.8359], ["H", "2a", 0.2004, 0.7999, 0.2435], ["H", "2a", 0.2447, 0.0184, 0.4846], ["H", "2a", 0.28, -0.0252, 0.0568], ["H", "2a", 0.335, 0.1893, 0.6497], ["H", "2a", 0.365, 0.1939, 0.2595], ["H", "2a", 0.3517, 0.5122, 0.2261], ["H", "2a", 0.3777, 0.4055, 0.0223], ["H", "2a", 0.4788, -0.0162, 0.3377], ["H", "2a", 0.5288, 0.2143, 0.4051], ["O", "2a", 0.1405, 0.6948, 0.4047], ["O", "2a", 0.1292, 0.293, 0.4336]], "relaxed_in": "r²SCAN+rVV10", "starting_structure": "a measured one from the Crystallography Open Database"}, "ground_state": {"method": "r²SCAN+rVV10", "program": "our DFT code", "energy_above_hull_meV_per_atom": 122, "magnetic_order": "none"}, "notes_on_the_results": {"notes": ["The remaining notes are on the crystal's structure and ground state.", "Its volume ends 10% smaller than in the measured structure from which it began. The calculation leaves out thermal and zero-point expansion."]}, "run_times": {"this_property": ["Our DFT code, r²SCAN+rVV10 single point with density of states (58 atoms, 60 k-points, 400-point k-mesh for the density of states): 2.1 min on 16 vCPUs (AMD EPYC)."]}}